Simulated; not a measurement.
{"pair": "Ti–Cd", "atomic_numbers": [22, 48], "series": ["Short-range repulsion between Ti and another atom", "Short-range repulsion between Cd and another atom"], "about": "The energy of two neutral atoms as they're pushed together, over that of the separate atoms in the same method. It sets how an ion scatters and slows in plasma etching, sputtering and implantation. Each value is that of the lowest electronic state found with the nuclei at rest. A real collision can be too fast to stay in that state, and can eject electrons, and in a solid the neighbours change the last few eV.", "method": "All-electron calculations in PySCF, spin-unrestricted, with scalar relativity (spin-free X2C), Gaussian nuclei, density fitting and no spin–orbit coupling. The basis is Dyall's uncontracted all-electron triple-zeta one, to which we added even-tempered diffuse functions, and d and f functions in its gaps. It has no counterpoise correction. Of the functionals, r²SCAN is the main one, and only ωB97M-V has a term for dispersion.", "search": "At each distance r²SCAN searched the spins and the numbers of filled σ, π, δ and φ orbitals, in the like double-zeta basis, with real orbitals and the symmetry C2v. It moved one electron at a time, tried the neighbouring distances' configurations and orbitals, and tried opposite spins on the two atoms. The other methods ranked up to twelve of its configurations within 2 eV of its lowest, in that basis. Its own lowest few and each of theirs were then run in the triple-zeta basis, where each method gives its lowest. They all start from r²SCAN's orbitals, so they can miss a state that it puts higher or lacks, as where Hartree–Fock would part the two spins further, or slide into another of the same symmetry. No solution's stability was tested, so one may be a saddle point, and too high. For each free atom, up to eight within 2 eV were run in every method. A d-block atom was also run from every high-spin filling of its s and d orbitals, and of their hybrids. Under about 100 eV, Hartree–Fock then made a like search of its own for the pair, and gives the lower of its two results. MP2 and CCSD(T) weren't run on that search's states.", "correlated_methods": "CCSD(T) is unrestricted MP2 in the triple-zeta basis, plus the difference between CCSD(T) and MP2 in the double-zeta one, without its highest empty orbitals. For the pair it's the lowest over the configurations that are lowest in r²SCAN, ωB97M-V or MP2. A run with an amplitude over 0.6 has broken down, and isn't counted, for the pair or for an atom. CCSD(T) also needs the same Hartree–Fock determinant in both bases. So under 100 eV it isn't given where a jump in the difference between their MP2 correlation energies suggests otherwise, as at about 0.2% of points. MP2 and CCSD(T) correlate the outer 32 of the 70 electrons, and are given only at distances where a gap still lies between those and the rest. In MP2 tests of four heavy pairs that freeze shallow shells, that raised the repulsion by up to 4% at 20 to 110 eV, and by up to 16% at a few eV.", "formulas": "ZBL, Kr–C and Molière aren't calculations of this pair. They're the general screened Coulomb formulas that simulators of sputtering and implantation use, with the last two on Firsov's screening length, as in SDTrimSP's manual (Mutzke et al., report IPP 2019-02).", "numerical_checks": "A sample of 89 pairs was searched again, about twice as widely. Atoms with open d shells are the hardest to search, and there is one such atom in 39 of those pairs, and two in 14. Of the sample's 1845 distances, the second search was over 0.05 eV lower at 5 (at worst by 0.08 eV, for Mg–La at 2.2 Å, or 4% of its energy of 2.11 eV), and the first at 4 (at worst by 0.12 eV, for Br–Zr at 2 Å, or 7.1% of its energy of -1.67 eV). At 24 test geometries of 12 pairs, a much finer grid, exact integrals on the same density, and dropping fewer nearly dependent functions each moved r²SCAN's repulsion by at most 0.004 eV, and at most 0.7%.", "lab_check": "This sort of pair hasn't been checked against measurements, which we have only for pairs of noble gases. Pairs of noble gases missed our check against 26 curves of 14 pairs, which were fitted to the scattering of fast beams between 1954 and 1974, and mostly come from one review (Leonas, Sov. Phys. Usp. 15, 266 (1973)). At the middles of those curves, from 0.4 to 78 eV, r²SCAN's closest approach is off by a mean 5.4% (the mark was 5%, the signed mean is +3.7% and the worst 13%), CCSD(T)'s by 5.4% and the ZBL formula's by 9.7%. In its changes between pairs, of a mean 0.61 Å, r²SCAN is off by 21% (the mark was a third), with the right sign in 219 of the 222 over 0.1 Å.", "doubts": ["CCSD(T) puts the free Ti atom's configuration that is lowest in r²SCAN 0.9 eV over another. So the two methods' curves end in unlike atoms, and r²SCAN's last few eV are less sure, as are the formulas' errors against them.", "Some of these results are doubtful; see the notes after them."], "free_atoms_in_r²SCAN": {"Ti": {"spin": 4, "highest_filled_level_eV": -2.77, "spin_in_other_methods": {"PBE0": 2, "ωB97M-V": 2, "Hartree–Fock": 2, "MP2": 2, "CCSD(T)": 2}}, "Cd": {"spin": 0, "highest_filled_level_eV": -5.84}}, "energies_eV": [{"distance_Å": 0.25, "r²SCAN": 10813.8, "LDA": 10787.7, "PBE0": 10808.0, "ωB97M-V": 10814.1, "Hartree–Fock": 10827.6, "ZBL": 10854.3, "Kr–C": 10576.0, "Molière": 10617.5}, {"distance_Å": 0.3, "r²SCAN": 7057.2, "LDA": 7036.7, "PBE0": 7053.0, "ωB97M-V": 7057.4, "Hartree–Fock": 7068.6, "MP2": 7063.0, "CCSD(T)": 7064.5, "ZBL": 7022.9, "Kr–C": 6880.0, "Molière": 7163.2}, {"distance_Å": 0.35, "r²SCAN": 4747.9, "LDA": 4731.2, "PBE0": 4744.9, "ωB97M-V": 4748.3, "Hartree–Fock": 4757.4, "MP2": 4751.5, "CCSD(T)": 4753.1, "ZBL": 4744.0, "Kr–C": 4661.7, "Molière": 5056.8}, {"distance_Å": 0.4, "r²SCAN": 3324.1, "LDA": 3310.1, "PBE0": 3322.0, "ωB97M-V": 3325.1, "Hartree–Fock": 3332.8, "MP2": 3327.5, "CCSD(T)": 3329.1, "ZBL": 3314.4, "Kr–C": 3258.5, "Molière": 3685.0}, {"distance_Å": 0.45, "r²SCAN": 2399.5, "LDA": 2387.2, "PBE0": 2397.8, "ωB97M-V": 2400.7, "Hartree–Fock": 2407.9, "MP2": 2403.2, "CCSD(T)": 2404.6, "ZBL": 2379.0, "Kr–C": 2335.5, "Molière": 2747.4}, {"distance_Å": 0.5, "r²SCAN": 1780.7, "LDA": 1770.0, "PBE0": 1779.4, "ωB97M-V": 1782.1, "Hartree–Fock": 1789.1, "MP2": 1784.4, "CCSD(T)": 1785.8, "ZBL": 1745.8, "Kr–C": 1709.0, "Molière": 2083.2}, {"distance_Å": 0.6, "r²SCAN": 1012.8, "LDA": 1004.6, "PBE0": 1011.6, "ωB97M-V": 1013.9, "Hartree–Fock": 1018.6, "MP2": 1014.5, "CCSD(T)": 1015.8, "ZBL": 990.3, "Kr–C": 962.2, "Molière": 1241.2}, {"distance_Å": 0.7, "r²SCAN": 573.6, "LDA": 567.7, "PBE0": 572.8, "ωB97M-V": 574.7, "Hartree–Fock": 578.1, "MP2": 574.4, "CCSD(T)": 575.7, "ZBL": 591.9, "Kr–C": 570.7, "Molière": 764.0}, {"distance_Å": 0.8, "r²SCAN": 341.3, "LDA": 336.8, "PBE0": 340.9, "ωB97M-V": 342.4, "Hartree–Fock": 345.6, "MP2": 341.7, "CCSD(T)": 343.0, "ZBL": 367.7, "Kr–C": 352.0, "Molière": 480.8}, {"distance_Å": 0.9, "r²SCAN": 213.3, "LDA": 209.8, "PBE0": 213.1, "ωB97M-V": 214.5, "Hartree–Fock": 217.7, "MP2": 213.5, "CCSD(T)": 214.9, "ZBL": 235.5, "Kr–C": 223.5, "Molière": 307.6}, {"distance_Å": 1.0, "r²SCAN": 138.2, "LDA": 135.1, "PBE0": 138.1, "ωB97M-V": 139.3, "Hartree–Fock": 142.5, "MP2": 138.2, "CCSD(T)": 139.6, "ZBL": 154.5, "Kr–C": 145.1, "Molière": 199.3}, {"distance_Å": 1.1, "r²SCAN": 91.42, "LDA": 88.7, "PBE0": 91.45, "ωB97M-V": 92.43, "Hartree–Fock": 95.7, "MP2": 91.31, "CCSD(T)": 92.76, "ZBL": 103.6, "Kr–C": 95.84, "Molière": 130.5}, {"distance_Å": 1.2, "r²SCAN": 61.29, "LDA": 58.8, "PBE0": 61.4, "ωB97M-V": 62.2, "Hartree–Fock": 65.48, "MP2": 61.18, "CCSD(T)": 62.52, "ZBL": 70.75, "Kr–C": 64.13, "Molière": 86.1}, {"distance_Å": 1.3, "r²SCAN": 41.54, "LDA": 39.23, "PBE0": 41.73, "ωB97M-V": 42.38, "Hartree–Fock": 45.63, "MP2": 41.62, "CCSD(T)": 42.72, "ZBL": 49.14, "Kr–C": 43.35, "Molière": 57.23}, {"distance_Å": 1.4, "r²SCAN": 28.45, "LDA": 26.31, "PBE0": 28.69, "ωB97M-V": 29.25, "Hartree–Fock": 32.44, "MP2": 28.74, "CCSD(T)": 29.63, "ZBL": 34.67, "Kr–C": 29.55, "Molière": 38.26}, {"distance_Å": 1.5, "r²SCAN": 19.45, "LDA": 17.74, "PBE0": 19.9, "ωB97M-V": 20.5, "Hartree–Fock": 23.27, "MP2": 19.87, "CCSD(T)": 20.63, "ZBL": 24.8, "Kr–C": 20.28, "Molière": 25.71}, {"distance_Å": 1.6, "r²SCAN": 13.23, "LDA": 11.73, "PBE0": 13.67, "ωB97M-V": 14.3, "Hartree–Fock": 16.7, "MP2": 13.84, "CCSD(T)": 14.37, "ZBL": 17.98, "Kr–C": 13.99, "Molière": 17.36}, {"distance_Å": 1.8, "r²SCAN": 6.067, "LDA": 4.9, "PBE0": 6.455, "ωB97M-V": 7.048, "Hartree–Fock": 8.906, "MP2": 6.743, "CCSD(T)": 7.12, "ZBL": 9.782, "Kr–C": 6.748, "Molière": 7.998}, {"distance_Å": 2.0, "r²SCAN": 2.579, "LDA": 1.664, "PBE0": 2.906, "ωB97M-V": 3.48, "Hartree–Fock": 4.964, "MP2": 3.238, "CCSD(T)": 3.566, "ZBL": 5.535, "Kr–C": 3.3, "Molière": 3.732}, {"distance_Å": 2.2, "r²SCAN": 0.844, "LDA": 0.134, "PBE0": 1.124, "ωB97M-V": 1.69, "Hartree–Fock": 2.851, "MP2": 1.511, "CCSD(T)": 1.806, "ZBL": 3.232, "Kr–C": 1.631, "Molière": 1.759}, {"distance_Å": 2.4, "r²SCAN": 0.008, "LDA": -0.541, "PBE0": 0.254, "ωB97M-V": 0.822, "Hartree–Fock": 1.734, "MP2": 0.707, "CCSD(T)": 0.975, "ZBL": 1.935, "Kr–C": 0.813, "Molière": 0.836}, {"distance_Å": 2.6, "r²SCAN": -0.356, "LDA": -0.78, "PBE0": -0.133, "ωB97M-V": 0.438, "Hartree–Fock": 1.16, "MP2": 0.382, "CCSD(T)": 0.631, "ZBL": 1.18, "Kr–C": 0.408, "Molière": 0.4}], "closest_approach": {"about": "The turning point of a head-on collision with that energy in the centre-of-mass frame, by interpolating each method's energies.", "values": [{"energy_eV": 1, "distance_Å": {"r²SCAN": 2.175, "LDA": 2.069, "PBE0": 2.221, "ωB97M-V": 2.343, "MP2": 2.306, "CCSD(T)": 2.39, "ZBL": 2.669, "Kr–C": 2.34, "Molière": 2.352}, "formulas'_errors_in_%_of_r²SCAN's_distance": {"ZBL": 22.7, "Kr–C": 7.6, "Molière": 8.1}, "of_the_methods_but_Hartree–Fock": {"spread_in_%_of_r²SCAN's_distance": 14.8, "against_ZBL": "all stop the atoms closer together"}}, {"energy_eV": 3, "distance_Å": {"r²SCAN": 1.967, "LDA": 1.899, "PBE0": 1.993, "ωB97M-V": 2.041, "Hartree–Fock": 2.181, "MP2": 2.02, "CCSD(T)": 2.05, "ZBL": 2.229, "Kr–C": 2.027, "Molière": 2.058}, "formulas'_errors_in_%_of_r²SCAN's_distance": {"ZBL": 13.3, "Kr–C": 3.0, "Molière": 4.6}, "of_the_methods_but_Hartree–Fock": {"spread_in_%_of_r²SCAN's_distance": 7.7, "against_ZBL": "all stop the atoms closer together"}}, {"energy_eV": 10, "distance_Å": {"r²SCAN": 1.672, "LDA": 1.638, "PBE0": 1.684, "ωB97M-V": 1.701, "Hartree–Fock": 1.762, "MP2": 1.69, "CCSD(T)": 1.702, "ZBL": 1.793, "Kr–C": 1.692, "Molière": 1.742}, "formulas'_errors_in_%_of_r²SCAN's_distance": {"ZBL": 7.2, "Kr–C": 1.1, "Molière": 4.2}, "of_the_methods_but_Hartree–Fock": {"spread_in_%_of_r²SCAN's_distance": 3.9, "against_ZBL": "all stop the atoms closer together"}}, {"energy_eV": 30, "distance_Å": {"r²SCAN": 1.386, "LDA": 1.367, "PBE0": 1.388, "ωB97M-V": 1.393, "Hartree–Fock": 1.423, "MP2": 1.388, "CCSD(T)": 1.397, "ZBL": 1.443, "Kr–C": 1.396, "Molière": 1.461}, "formulas'_errors_in_%_of_r²SCAN's_distance": {"ZBL": 4.1, "Kr–C": 0.7, "Molière": 5.4}, "of_the_methods_but_Hartree–Fock": {"spread_in_%_of_r²SCAN's_distance": 2.1, "against_ZBL": "all stop the atoms closer together"}}, {"energy_eV": 100, "distance_Å": {"r²SCAN": 1.078, "LDA": 1.071, "PBE0": 1.078, "ωB97M-V": 1.08, "Hartree–Fock": 1.089, "MP2": 1.078, "CCSD(T)": 1.081, "ZBL": 1.109, "Kr–C": 1.09, "Molière": 1.164}, "formulas'_errors_in_%_of_r²SCAN's_distance": {"ZBL": 2.9, "Kr–C": 1.1, "Molière": 8.0}, "of_the_methods_but_Hartree–Fock": {"spread_in_%_of_r²SCAN's_distance": 0.9, "against_ZBL": "all stop the atoms closer together"}}, {"energy_eV": 300, "distance_Å": {"r²SCAN": 0.827, "LDA": 0.824, "PBE0": 0.826, "ωB97M-V": 0.827, "Hartree–Fock": 0.83, "MP2": 0.827, "CCSD(T)": 0.828, "ZBL": 0.845, "Kr–C": 0.835, "Molière": 0.906}, "formulas'_errors_in_%_of_r²SCAN's_distance": {"ZBL": 2.2, "Kr–C": 1.0, "Molière": 9.6}, "of_the_methods_but_Hartree–Fock": {"spread_in_%_of_r²SCAN's_distance": 0.5, "against_ZBL": "all stop the atoms closer together"}}, {"energy_eV": 1000, "distance_Å": {"r²SCAN": 0.602, "LDA": 0.601, "PBE0": 0.602, "ωB97M-V": 0.602, "Hartree–Fock": 0.603, "MP2": 0.603, "CCSD(T)": 0.603, "ZBL": 0.598, "Kr–C": 0.593, "Molière": 0.644}, "formulas'_errors_in_%_of_r²SCAN's_distance": {"ZBL": -0.7, "Kr–C": -1.5, "Molière": 6.9}, "of_the_methods_but_Hartree–Fock": {"spread_in_%_of_r²SCAN's_distance": 0.3, "against_ZBL": "all stop the atoms farther apart"}}, {"energy_eV": 3000, "distance_Å": {"r²SCAN": 0.4153, "LDA": 0.4146, "PBE0": 0.4152, "ωB97M-V": 0.4153, "Hartree–Fock": 0.4157, "MP2": 0.4155, "CCSD(T)": 0.4155, "ZBL": 0.4146, "Kr–C": 0.4121, "Molière": 0.4347}, "formulas'_errors_in_%_of_r²SCAN's_distance": {"ZBL": -0.2, "Kr–C": -0.8, "Molière": 4.7}, "of_the_methods_but_Hartree–Fock": {"spread_in_%_of_r²SCAN's_distance": 0.2, "against_ZBL": "they disagree on the sign"}}]}, "momentum_transfer_cross_section": {"about": "The classical scattering integral of 1 − cos θ over the impact area, at that energy in the centre-of-mass frame, by our own quadrature. A calculated curve counts only where it's positive, so the pair's attraction is left out. The nuclear stopping is the energy that the moving atom loses to one at rest, integrated over the impact area, and so is that area times half its loss in a head-on collision. It's for the elements' mean masses, and leaves out electronic stopping.", "values": [{"energy_eV": 100, "area_Å²": {"r²SCAN": 4.29, "LDA": 4.22, "PBE0": 4.29, "ωB97M-V": 4.3, "MP2": 4.27, "ZBL": 4.53, "Kr–C": 4.35, "Molière": 4.89}, "formulas'_errors_in_%_of_r²SCAN's_area": {"ZBL": 5.7, "Kr–C": 1.5, "Molière": 14.2}, "nuclear_stopping": {"Ti on Cd": {"energy_in_the_laboratory_eV": 143, "eV_Å²": {"r²SCAN": 256.0, "ZBL": 271.0}}, "Cd on Ti": {"energy_in_the_laboratory_eV": 335, "eV_Å²": {"r²SCAN": 601.0, "ZBL": 636.0}}}}, {"energy_eV": 300, "area_Å²": {"r²SCAN": 2.58, "LDA": 2.56, "PBE0": 2.58, "ωB97M-V": 2.58, "MP2": 2.58, "ZBL": 2.7, "Kr–C": 2.64, "Molière": 3.07}, "formulas'_errors_in_%_of_r²SCAN's_area": {"ZBL": 4.8, "Kr–C": 2.2, "Molière": 19.1}, "nuclear_stopping": {"Ti on Cd": {"energy_in_the_laboratory_eV": 428, "eV_Å²": {"r²SCAN": 462.0, "ZBL": 484.0}}, "Cd on Ti": {"energy_in_the_laboratory_eV": 1005, "eV_Å²": {"r²SCAN": 1090.0, "ZBL": 1140.0}}}}, {"energy_eV": 1000, "area_Å²": {"r²SCAN": 1.39, "LDA": 1.39, "PBE0": 1.39, "ωB97M-V": 1.4, "MP2": 1.4, "ZBL": 1.41, "Kr–C": 1.39, "Molière": 1.64}, "formulas'_errors_in_%_of_r²SCAN's_area": {"ZBL": 1.2, "Kr–C": -0.7, "Molière": 17.9}, "nuclear_stopping": {"Ti on Cd": {"energy_in_the_laboratory_eV": 1426, "eV_Å²": {"r²SCAN": 833.0, "ZBL": 843.0}}, "Cd on Ti": {"energy_in_the_laboratory_eV": 3348, "eV_Å²": {"r²SCAN": 1960.0, "ZBL": 1980.0}}}}, {"energy_eV": 3000, "area_Å²": {"r²SCAN": 0.718, "LDA": 0.715, "PBE0": 0.718, "ωB97M-V": 0.718, "MP2": 0.719, "ZBL": 0.71, "Kr–C": 0.7, "Molière": 0.807}, "formulas'_errors_in_%_of_r²SCAN's_area": {"ZBL": -1.1, "Kr–C": -2.5, "Molière": 12.3}, "nuclear_stopping": {"Ti on Cd": {"energy_in_the_laboratory_eV": 4277, "eV_Å²": {"r²SCAN": 1290.0, "ZBL": 1270.0}}, "Cd on Ti": {"energy_in_the_laboratory_eV": 10045, "eV_Å²": {"r²SCAN": 3020.0, "ZBL": 2990.0}}}}]}, "electronic_states": {"about": "In r²SCAN. The screening is the energy as a share of the bare nuclei's repulsion. The spin is the excess of electrons with one spin over those with the other, or 2S. Where S² is well over S(S + 1), the determinant mixes several spin states, and its spin needn't be the true ground state's. Other methods' spins are given where their lowest configuration's differs. A dipole is positive if the second atom's end is. The next configuration's energy is over the lowest's, and is given only where one that was run lies within 1 eV. It has to differ in its numbers of σ, π, δ or φ electrons, or of doubly filled orbitals.", "values": [{"distance_Å": 0.25, "screening": 0.178, "electrons": "28 σ, 28 π, 12 δ, 2 φ", "spin": 2, "S²": 2.0, "highest_filled_level_eV": -0.92, "dipole_D": 0.84, "next_configuration_eV": 0.48, "starts_tried": 22}, {"distance_Å": 0.3, "screening": 0.139, "electrons": "30 σ, 28 π, 12 δ", "spin": 0, "S²": 0.0, "highest_filled_level_eV": -3.72, "dipole_D": 1.94, "starts_tried": 10}, {"distance_Å": 0.35, "screening": 0.109, "electrons": "30 σ, 28 π, 12 δ", "spin": 0, "S²": 0.0, "highest_filled_level_eV": -3.38, "dipole_D": 2.95, "spin_in_other_methods": {"Hartree–Fock": 2}, "next_configuration_eV": 0.12, "starts_tried": 13}, {"distance_Å": 0.4, "screening": 0.0874, "electrons": "29 σ, 29 π, 12 δ", "spin": 2, "S²": 2.0, "highest_filled_level_eV": -3.8, "dipole_D": 1.81, "next_configuration_eV": 0.17, "starts_tried": 12}, {"distance_Å": 0.45, "screening": 0.071, "electrons": "28 σ, 30 π, 12 δ", "spin": 2, "S²": 2.02, "highest_filled_level_eV": -3.65, "dipole_D": -2.58, "next_configuration_eV": 0.35, "starts_tried": 14}, {"distance_Å": 0.5, "screening": 0.0586, "electrons": "28 σ, 30 π, 12 δ", "spin": 2, "S²": 2.01, "highest_filled_level_eV": -3.47, "dipole_D": -2.65, "next_configuration_eV": 0.62, "starts_tried": 22}, {"distance_Å": 0.6, "screening": 0.04, "electrons": "30 σ, 30 π, 10 δ", "spin": 4, "S²": 6.02, "highest_filled_level_eV": -4.03, "dipole_D": -3.88, "spin_in_other_methods": {"LDA": 2}, "next_configuration_eV": 0.04, "starts_tried": 22}, {"distance_Å": 0.7, "screening": 0.0264, "electrons": "30 σ, 30 π, 10 δ", "spin": 4, "S²": 6.02, "highest_filled_level_eV": -3.82, "dipole_D": -2.99, "starts_tried": 24}, {"distance_Å": 0.8, "screening": 0.018, "electrons": "30 σ, 30 π, 10 δ", "spin": 4, "S²": 6.03, "highest_filled_level_eV": -3.84, "dipole_D": -2.81, "starts_tried": 23}, {"distance_Å": 0.9, "screening": 0.0126, "electrons": "30 σ, 30 π, 10 δ", "spin": 4, "S²": 6.03, "highest_filled_level_eV": -3.9, "dipole_D": -3.19, "starts_tried": 23}, {"distance_Å": 1.0, "screening": 0.00909, "electrons": "30 σ, 30 π, 10 δ", "spin": 4, "S²": 6.03, "highest_filled_level_eV": -4.21, "dipole_D": -3.82, "starts_tried": 24}, {"distance_Å": 1.1, "screening": 0.00661, "electrons": "30 σ, 30 π, 10 δ", "spin": 4, "S²": 6.03, "highest_filled_level_eV": -4.19, "dipole_D": -4.46, "starts_tried": 18}, {"distance_Å": 1.2, "screening": 0.00484, "electrons": "30 σ, 30 π, 10 δ", "spin": 4, "S²": 6.03, "highest_filled_level_eV": -4.02, "dipole_D": -5.07, "next_configuration_eV": 0.68, "starts_tried": 17}, {"distance_Å": 1.3, "screening": 0.00355, "electrons": "30 σ, 30 π, 10 δ", "spin": 4, "S²": 6.03, "highest_filled_level_eV": -3.79, "dipole_D": -5.46, "next_configuration_eV": 0.39, "starts_tried": 21}, {"distance_Å": 1.4, "screening": 0.00262, "electrons": "30 σ, 30 π, 10 δ", "spin": 4, "S²": 6.03, "highest_filled_level_eV": -3.54, "dipole_D": -5.42, "next_configuration_eV": 0.23, "starts_tried": 22}, {"distance_Å": 1.5, "screening": 0.00192, "electrons": "31 σ, 30 π, 9 δ", "spin": 4, "S²": 6.01, "highest_filled_level_eV": -3.89, "dipole_D": -2.1, "next_configuration_eV": 0.26, "starts_tried": 22}, {"distance_Å": 1.6, "screening": 0.00139, "electrons": "31 σ, 30 π, 9 δ", "spin": 4, "S²": 6.01, "highest_filled_level_eV": -3.83, "dipole_D": -1.9, "next_configuration_eV": 0.63, "starts_tried": 20}, {"distance_Å": 1.8, "screening": 0.000718, "electrons": "31 σ, 30 π, 9 δ", "spin": 4, "S²": 6.01, "highest_filled_level_eV": -3.77, "dipole_D": -1.43, "next_configuration_eV": 0.77, "starts_tried": 17}, {"distance_Å": 2.0, "screening": 0.000339, "electrons": "31 σ, 30 π, 9 δ", "spin": 4, "S²": 6.01, "highest_filled_level_eV": -3.77, "dipole_D": -0.97, "next_configuration_eV": 0.54, "starts_tried": 17}, {"distance_Å": 2.2, "screening": 0.000122, "electrons": "31 σ, 30 π, 9 δ", "spin": 4, "S²": 6.01, "highest_filled_level_eV": -3.73, "dipole_D": -0.74, "next_configuration_eV": 0.36, "starts_tried": 21}, {"distance_Å": 2.4, "screening": 1.18e-06, "electrons": "31 σ, 30 π, 9 δ", "spin": 4, "S²": 6.01, "highest_filled_level_eV": -3.57, "dipole_D": -0.7, "next_configuration_eV": 0.23, "starts_tried": 22}, {"distance_Å": 2.6, "screening": -6.09e-05, "electrons": "31 σ, 30 π, 9 δ", "spin": 4, "S²": 6.01, "highest_filled_level_eV": -3.43, "dipole_D": -0.72, "spin_in_other_methods": {"Hartree–Fock": 2}, "next_configuration_eV": 0.15, "starts_tried": 21}]}, "convergence_with_the_basis": [{"distance_Å": 0.4, "r²SCAN_eV": {"double_zeta": 3361.7, "triple_zeta": 3324.1, "quadruple_zeta": 3319.2}, "triple_over_quadruple_in_%": 0.1}, {"distance_Å": 0.8, "r²SCAN_eV": {"double_zeta": 349.7, "triple_zeta": 341.3, "quadruple_zeta": 340.0}, "triple_over_quadruple_in_%": 0.4}, {"distance_Å": 1.4, "r²SCAN_eV": {"double_zeta": 28.83, "triple_zeta": 28.45, "quadruple_zeta": 28.38}, "triple_over_quadruple_in_%": 0.2}, {"distance_Å": 2.0, "r²SCAN_eV": {"double_zeta": 2.56, "triple_zeta": 2.579, "quadruple_zeta": 2.581}, "triple_over_quadruple_in_%": -0.1}], "against_VASP": {"about": "How close VASP's PAW files can come. These are other runs than those above: r²SCAN without spin and with Fermi smearing of 0.3 eV, for the pair and its atoms, so that both codes treat spin and occupations alike. The values are free energies. VASP had its PBE-made files, a cubic box of 11 Å and the stated cutoff. Its error is against PySCF with all electrons, and includes those of its frozen cores, its overlapping spheres, its cutoff and its box, and that of PySCF's basis. The box's reached 3.5% in tests with Cs, at 3 eV. VASP's error is given as a percentage only where the all-electron repulsion is over 3 eV. A null is a run that didn't converge or finish, as VASP's may not where its spheres overlap far.", "values": [{"distance_Å": 0.9, "all_electrons_eV": 213.0, "VASP_eV": {"Ti and Cd at 400 eV": 142.3, "Ti_pv and Cd at 400 eV": 228.5, "Ti_sv_GW and Cd_sv_GW at 900 eV": 268.1}, "error_in_%": {"Ti and Cd at 400 eV": -33.2, "Ti_pv and Cd at 400 eV": 7.3, "Ti_sv_GW and Cd_sv_GW at 900 eV": 25.9}}, {"distance_Å": 1.0, "all_electrons_eV": 138.0, "VASP_eV": {"Ti and Cd at 400 eV": 99.93, "Ti_pv and Cd at 400 eV": 147.2, "Ti_sv_GW and Cd_sv_GW at 900 eV": 162.5}, "error_in_%": {"Ti and Cd at 400 eV": -27.6, "Ti_pv and Cd at 400 eV": 6.7, "Ti_sv_GW and Cd_sv_GW at 900 eV": 17.8}}, {"distance_Å": 1.1, "all_electrons_eV": 91.22, "VASP_eV": {"Ti and Cd at 400 eV": 69.13, "Ti_pv and Cd at 400 eV": 96.43, "Ti_sv_GW and Cd_sv_GW at 900 eV": 100.9}, "error_in_%": {"Ti and Cd at 400 eV": -24.2, "Ti_pv and Cd at 400 eV": 5.7, "Ti_sv_GW and Cd_sv_GW at 900 eV": 10.6}}, {"distance_Å": 1.2, "all_electrons_eV": 61.02, "VASP_eV": {"Ti and Cd at 400 eV": 47.97, "Ti_pv and Cd at 400 eV": 64.14, "Ti_sv_GW and Cd_sv_GW at 900 eV": 64.7}, "error_in_%": {"Ti and Cd at 400 eV": -21.4, "Ti_pv and Cd at 400 eV": 5.1, "Ti_sv_GW and Cd_sv_GW at 900 eV": 6.0}}, {"distance_Å": 1.3, "all_electrons_eV": 41.15, "VASP_eV": {"Ti and Cd at 400 eV": 33.76, "Ti_pv and Cd at 400 eV": 43.04, "Ti_sv_GW and Cd_sv_GW at 900 eV": 42.49}, "error_in_%": {"Ti and Cd at 400 eV": -18.0, "Ti_pv and Cd at 400 eV": 4.6, "Ti_sv_GW and Cd_sv_GW at 900 eV": 3.3}}, {"distance_Å": 1.4, "all_electrons_eV": 27.9, "VASP_eV": {"Ti and Cd at 400 eV": 24.1, "Ti_pv and Cd at 400 eV": 29.02, "Ti_sv_GW and Cd_sv_GW at 900 eV": 28.32}, "error_in_%": {"Ti and Cd at 400 eV": -13.6, "Ti_pv and Cd at 400 eV": 4.0, "Ti_sv_GW and Cd_sv_GW at 900 eV": 1.5}}, {"distance_Å": 1.5, "all_electrons_eV": 18.97, "VASP_eV": {"Ti and Cd at 400 eV": 17.27, "Ti_pv and Cd at 400 eV": 19.68, "Ti_sv_GW and Cd_sv_GW at 900 eV": 19.07}, "error_in_%": {"Ti and Cd at 400 eV": -8.9, "Ti_pv and Cd at 400 eV": 3.8, "Ti_sv_GW and Cd_sv_GW at 900 eV": 0.6}}, {"distance_Å": 1.6, "all_electrons_eV": 12.89, "VASP_eV": {"Ti and Cd at 400 eV": 12.24, "Ti_pv and Cd at 400 eV": 13.42, "Ti_sv_GW and Cd_sv_GW at 900 eV": 12.91}, "error_in_%": {"Ti and Cd at 400 eV": -5.1, "Ti_pv and Cd at 400 eV": 4.1, "Ti_sv_GW and Cd_sv_GW at 900 eV": 0.2}}, {"distance_Å": 1.8, "all_electrons_eV": 5.86, "VASP_eV": {"Ti and Cd at 400 eV": 5.803, "Ti_pv and Cd at 400 eV": 6.193, "Ti_sv_GW and Cd_sv_GW at 900 eV": 5.871}, "error_in_%": {"Ti and Cd at 400 eV": -1.0, "Ti_pv and Cd at 400 eV": 5.7, "Ti_sv_GW and Cd_sv_GW at 900 eV": 0.2}}, {"distance_Å": 2.0, "all_electrons_eV": 2.479, "VASP_eV": {"Ti and Cd at 400 eV": 2.508, "Ti_pv and Cd at 400 eV": 2.65, "Ti_sv_GW and Cd_sv_GW at 900 eV": 2.492}}, {"distance_Å": 2.2, "all_electrons_eV": 0.842, "VASP_eV": {"Ti and Cd at 400 eV": 0.856, "Ti_pv and Cd at 400 eV": 0.925, "Ti_sv_GW and Cd_sv_GW at 900 eV": 0.858}}]}, "notes_on_the_results": {"doubts": ["At 0.25 Å the outermost electron's level is bound by under 1 eV, if at all, so the basis may hold it too tightly."]}, "run_times": ["a free atom's levels in PySCF, in r²SCAN and then Hartree–Fock, to choose its frozen core, 2 runs (1 atoms): 3 to 5 s each on 16 vCPUs (AMD EPYC).", "all-electron runs of a free atom in PySCF: a search of its configurations in r²SCAN, and then LDA, PBE0, ωB97M-V, Hartree–Fock, MP2 and CCSD(T), 2 runs (1 atoms): 22 to 135 s each on 16 vCPUs (AMD EPYC).", "all-electron runs of the pair at each distance in PySCF: a search of its configurations in r²SCAN, and then LDA, PBE0, ωB97M-V, Hartree–Fock, MP2 and CCSD(T) (2 atoms): 7,022 s on 32 vCPUs (AMD EPYC).", "a search of the pair's configurations, in all-electron Hartree–Fock in PySCF (2 atoms): 4,399 s on 16 vCPUs (AMD EPYC).", "all-electron runs of a free atom in PySCF, from each high-spin filling of its s and d orbitals: r²SCAN, LDA, PBE0, ωB97M-V, Hartree–Fock, MP2 and CCSD(T) (1 atoms): 83 s on 16 vCPUs (Intel Xeon).", "all-electron r²SCAN single points without spin in PySCF, of the pair and its atoms (2 atoms): 197 s on 16 vCPUs (AMD EPYC)."]}